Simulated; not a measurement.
{"what": "The passage of one Rh atom through monolayer 1H-WS₂ with two S vacancies, one in each face and as close as they can be.", "series": ["Metals through monolayer 1H-WS₂ with two S vacancies, one in each face and as close as they can be (the metal changes)", "Rh through openings in monolayer 1H-WS₂ (the opening changes)", "Rh through sheets with two chalcogen vacancies, one in each face and as close as they can be (the sheet changes)"], "method": "Plane-wave PAW DFT in our DFT code, with a smooth cutoff about 450 eV, Gaussian smearing of 0.01 eV, a dipole correction and a search for lower electronic states at each minimum and top. Structures, and every value that names no other method, are from r²SCAN+rVV10 on Γ alone, at its own lattice constant. The values of HSE06+rVV10, rev-vdW-DF2, RPBE are single points at those structures, and not their own minima or saddles. HSE06's rVV10 has our DFT code's own fitted damping. RPBE has no dispersion. Each value under energies includes the change that r²SCAN+rVV10 gave on a Γ-centred 3×3 k-mesh. The periodic cell is neutral, with one guest, and the sheet free-standing, with no substrate, metal film or field. Energies are static, with no zero-point or thermal terms, and with collinear spin and no spin–orbit coupling.", "search": "The learned potential PET-MAD-S 1.6 proposed the structures: it dropped the atom on up to ten spots of each face (or of one, where they're alike) and put it at 16 random places in the sheet, all within 2.4 Å of the defect's middle, and relaxed 6 ways through, of which 1 had its minima relaxed in DFT. The minima and tops given here were then relaxed in r²SCAN+rVV10, with every atom free and the cell fixed, the tops by a climbing elastic band. The atom was also dropped into the widest channel in r²SCAN+rVV10 itself. The path is the lowest over all those hops, which may be joined through copies by symmetry. Hops that looked far lower than the highest weren't climbed. No path was tried on which the atom stays behind in place of one of the sheet's, so a lower route may exist.", "lab_check": "The barriers are unchecked, as we found no measured one for a metal's passage through a known opening. Against related measurements, mostly on supported sheets or bulk crystals, r²SCAN+rVV10 missed two of our marks. Taking a top under the free atom's energy plus 0.3 eV as passable, it gave 4 of 5 reported outcomes (3 of them inferred with DFT's help), but not the only one that was blocked, Au at bilayer silica. For K on graphene it gave a binding 46% (0.46 eV) stronger, and a height just over 7% lower, than those on graphite, against marks of 25% and 7%. It met our marks on 6 bond lengths in graphene's holes (1.2% off on average; 4 are EXAFS fits of N-doped carbon powders) and on adatoms' sites and magnetism (5 of 6 right, but not Co's site).", "known_errors": "The search can miss a lower path or minimum. A second one, with other random starts and twice the effort, moved 5 of 58 random cases' barriers by over 0.1 eV: one down by 0.4 eV (53%), and four up by 8 to 14%. Another learned potential led DFT to a barrier over 0.1 eV lower in 2 of 27 (by 4 to 5%), and to such a deeper minimum in 1 of 28 (by 7% of its binding). Cells about twice as large moved 10 barriers by 0.05 eV on average (1.5% of their mean, but 45% of the smallest), and their binding energies by up to 7%, though the cases that depend most on the k-mesh weren't among them. In 4 cases VASP, on the same structures, differed by up to 0.02 eV in the barrier (at most 8%) and up to 0.13 eV in the binding energy (29% of that one).", "definitions": "A minimum counts if the guest has pulled none of the sheet's atoms from its place and lies within 3.2 Å of the defect's axis, or else only where no other was found. A landing is the lowest such one that an atom dropped from that side relaxed into, which can lie within the sheet, or at which the proposed paths stopped at over 2.1 Å from the middle on that side, if the way from there has the same top. A barrier is the path's top over that landing, so it leaves out the energy to get away again afterwards. The binding energy is the free atom's and the empty sheet's, less that of the deepest minimum that counts, which needn't lie on the path. A height is over the sheet's middle plane, as that lies about the atom. The solid metal is fcc Rh.", "empty_sheet": {"cell": "W27S52", "unstrained_lattice_constant_A": 3.17, "faces_are_alike": true, "widest_straight_channel_radius_to_the_nuclei_A": 1.73, "cell_moment_muB": {"r²SCAN+rVV10": 0.0, "HSE06+rVV10": 0.0, "rev-vdW-DF2": 0.0, "RPBE": 0.0}, "highest_filled_and_lowest_empty_level_from_the_upper_vacuum_eV": {"r²SCAN+rVV10": [-5.91, -4.51], "HSE06+rVV10": [-6.19, -4.34]}, "about": "This is the lowest form that was found from starts near the plain cut. One whose atoms have hopped to other sites could be lower.", "largest_move_as_the_opening_relaxed_A": 0.19}, "free_atom_moment_muB": {"r²SCAN+rVV10": 3.0, "HSE06+rVV10": 3.0, "rev-vdW-DF2": 3.0, "RPBE": 3.0}, "energies": {"barrier_from_above_eV": {"r²SCAN+rVV10": 3.24, "HSE06+rVV10": 3.43, "rev-vdW-DF2": 3.21, "RPBE": 3.67}, "binding_energy_eV": {"r²SCAN+rVV10": 4.58, "HSE06+rVV10": 4.41, "rev-vdW-DF2": 4.83, "RPBE": 3.77}, "top_over_the_free_atom_eV": {"r²SCAN+rVV10": -1.34, "HSE06+rVV10": -0.98, "rev-vdW-DF2": -1.62, "RPBE": -0.1}, "deepest_minimum_over_the_solid_metal_eV": {"r²SCAN+rVV10": 1.2}, "top_over_the_solid_metal_eV": {"r²SCAN+rVV10": 4.45}, "deepest_minimum_over_an_adatom_on_the_perfect_sheet_eV": {"r²SCAN+rVV10": -1.91, "HSE06+rVV10": -2.03, "rev-vdW-DF2": -1.84, "RPBE": -1.72}, "top_over_an_adatom_on_the_perfect_sheet_eV": {"r²SCAN+rVV10": 1.33, "HSE06+rVV10": 1.4, "rev-vdW-DF2": 1.37, "RPBE": 1.95}}, "agreement": {"barrier_from_above": "The 4 functionals span 0.46 eV (14% of r²SCAN+rVV10's value), and agree on the sign.", "binding_energy": "The 4 functionals span 1.06 eV (23% of r²SCAN+rVV10's value), and agree on the sign.", "top_over_the_free_atom": "The 4 functionals span 1.52 eV (113% of r²SCAN+rVV10's value), and agree on the sign."}, "rates": {"about": "log₁₀ of the passages a second of an atom at the upper landing, by Arrhenius's law with an assumed, and not calculated, attempt frequency of 10¹³ per second. It leaves out getting away on the far side, and the atom's leaving by easier ways.", "at_100_C": {"r²SCAN+rVV10": -30.8, "HSE06+rVV10": -33.3, "rev-vdW-DF2": -30.4, "RPBE": -36.6, "spread_in_decades": 6.2}, "at_400_C": {"r²SCAN+rVV10": -11.3, "HSE06+rVV10": -12.7, "rev-vdW-DF2": -11.0, "RPBE": -14.5, "spread_in_decades": 3.4}}, "landing_from_above": {"height_A": 1.96, "nearest_neighbours_A": {"W": [2.59, 2.59, 2.59]}, "guest_hirshfeld_moment_muB": 0.81, "guest_bader_charge_e": -0.13, "largest_move_of_a_sheet_atom_A": 0.06, "cell_moment_muB": {"r²SCAN+rVV10": 1.0, "HSE06+rVV10": 1.0, "rev-vdW-DF2": 1.0, "RPBE": 1.0}, "highest_filled_and_lowest_empty_level_from_the_upper_vacuum_eV": {"r²SCAN+rVV10": [-5.47, -4.79], "HSE06+rVV10": [-5.99, -4.08]}}, "top_of_the_path": {"height_A": -0.0, "nearest_neighbours_A": {"W": [2.27, 2.28, 2.28]}, "guest_hirshfeld_moment_muB": 0.01, "guest_bader_charge_e": -0.72, "sheet_bonds_opened": ["W–W from 2.84 to 3.95 Å", "W–W from 2.84 to 3.92 Å", "W–W from 2.84 to 3.95 Å"], "largest_move_of_a_sheet_atom_A": 0.66, "cell_moment_muB": {"r²SCAN+rVV10": 1.0, "HSE06+rVV10": 1.0, "rev-vdW-DF2": 1.0, "RPBE": 1.0}, "highest_filled_and_lowest_empty_level_from_the_upper_vacuum_eV": {"r²SCAN+rVV10": [-5.52, -5.26], "HSE06+rVV10": [-5.76, -5.1]}, "energy_of_bending_the_sheet_alone_eV": 5.12}, "path": {"about": "From above to below, in r²SCAN+rVV10, without the finer mesh. Energies count from the landing from above, and the images' include the smearing's entropy.", "steps": [{"minimum_eV": 0.0, "height_A": 1.96, "nearest_neighbours_A": {"W": [2.59, 2.59, 2.59]}}, {"hop": "climbed", "top_eV": 3.26, "images_height_A": [1.96, 1.66, 1.15, 0.65, -0.0, -0.85, -1.48, -1.96], "images_eV": [0.0, 0.51, 1.83, 2.49, 3.26, 2.32, 0.96, 0.0], "images_cell_moment_muB": [1.0, 1.0, 1.0, 1.0, 1.0, 1.0, 1.0, 1.0]}, {"minimum_eV": 0.0, "height_A": -1.96, "nearest_neighbours_A": {"W": [2.59, 2.59, 2.59]}}], "crosses_this_far_from_the_axis_A": 0.0}, "structures": {"about": "Cartesian positions in Å, from r²SCAN+rVV10, of the guest and of 24 of the sheet's atoms about its way.", "cell": [[14.265, 8.236, 0.0], [-14.265, 8.236, 0.0], [0.0, 0.0, 17.0]], "empty": ["W 3.12 -1.80 0.00", "W 1.42 0.82 0.00", "S 3.05 0.02 1.56", "S 3.05 0.02 -1.56", "W 4.71 0.92 0.00", "W -1.42 0.82 0.00", "W -3.15 3.62 0.00", "S -1.54 2.64 1.56", "S -1.54 2.64 -1.56", "W 0.00 3.60 0.00", "S 1.54 2.64 1.56", "S 1.54 2.64 -1.56", "W 3.15 3.62 0.00", "W -1.56 -4.54 0.00", "W -3.12 -1.80 0.00", "S -1.51 -2.65 1.56", "S -1.51 -2.65 -1.56", "W 1.56 -4.54 0.00", "W 0.00 -1.64 0.00", "S 1.51 -2.65 1.56", "S 1.51 -2.65 -1.56", "W -4.71 0.92 0.00", "S -3.05 0.02 1.56", "S -3.05 0.02 -1.56"], "landing_from_above": ["Rh 0.00 0.00 1.97", "W 3.14 -1.81 0.01", "W 1.47 0.85 0.02", "S 3.08 0.01 1.57", "S 3.08 0.00 -1.56", "W 4.72 0.91 0.00", "W -1.47 0.85 0.02", "W -3.15 3.63 0.00", "S -1.55 2.67 1.57", "S -1.54 2.66 -1.56", "W 0.00 3.62 0.01", "S 1.55 2.67 1.57", "S 1.54 2.66 -1.56", "W 3.15 3.63 0.00", "W -1.57 -4.55 0.00", "W -3.14 -1.81 0.01", "S -1.53 -2.68 1.57", "S -1.54 -2.67 -1.56", "W 1.57 -4.55 0.00", "W 0.00 -1.70 0.02", "S 1.53 -2.68 1.57", "S 1.54 -2.67 -1.56", "W -4.72 0.91 0.00", "S -3.08 0.01 1.57", "S -3.08 0.00 -1.56"], "top_of_the_path": ["Rh -0.02 0.01 0.00", "W 3.13 -1.81 -0.01", "W 1.96 1.13 -0.04", "S 3.25 0.01 1.58", "S 3.26 0.00 -1.64", "W 4.85 0.91 -0.01", "W -1.98 1.15 0.10", "W -3.21 3.75 0.02", "S -1.64 2.85 1.66", "S -1.65 2.79 -1.56", "W 0.00 3.61 0.01", "S 1.64 2.79 1.60", "S 1.63 2.83 -1.62", "W 3.21 3.74 -0.01", "W -1.64 -4.65 -0.01", "W -3.12 -1.80 0.01", "S -1.59 -2.81 1.59", "S -1.64 -2.83 -1.63", "W 1.64 -4.65 -0.01", "W 0.01 -2.27 -0.06", "S 1.61 -2.82 1.57", "S 1.64 -2.83 -1.64", "W -4.85 0.90 0.02", "S -3.29 -0.01 1.66", "S -3.24 0.03 -1.56"]}, "run_times": ["relaxation with r²SCAN+rVV10 in our DFT code (3 atoms): 5 s on 8 vCPUs (AMD EPYC).", "starting structures, relaxed by the learned potential PET-MAD-S 1.6 (79 atoms): 45 s on 4 vCPUs (AMD EPYC).", "r²SCAN+rVV10 relaxations in our DFT code, with searches for lower electronic states, 17 runs (79 to 80 atoms): 65 to 292 s each on 16 vCPUs (AMD EPYC).", "a search for resting places and paths, by the learned potential PET-MAD-S 1.6 (80 atoms): 977 s on 8 vCPUs (AMD EPYC).", "r²SCAN+rVV10 climbing elastic band in our DFT code, with a search for lower electronic states at its top (80 atoms): 1,716 s on 16 vCPUs (AMD EPYC).", "single points in our DFT code, with searches for lower electronic states, by r²SCAN+rVV10, rev-vdW-DF2, RPBE, 4 runs (1 to 80 atoms): 60 to 697 s each on 16 vCPUs (AMD EPYC).", "HSE06+rVV10 single point in our DFT code, started from r²SCAN+rVV10's, with searches for lower electronic states, 4 runs (1 to 80 atoms): 14 to 43 s each on one H200.", "single points in our DFT code, with searches for lower electronic states, by r²SCAN+rVV10 (79 atoms): 533 s on 16 vCPUs (AMD EPYC).", "r²SCAN+rVV10 relaxation of the solid metal in our DFT code (1 atoms): 10 s on 8 vCPUs (AMD EPYC)."]}